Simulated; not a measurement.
{"formula": "Cs2TlCd2Cl7", "space_group": "I4/mmm", "property": "spin–orbit splittings at the band edges", "method": {"name": "r²SCAN with spin–orbit coupling", "program": "dft", "known_error": "In our tests on 11 semiconductors with no atom heavier than tellurium, r²SCAN's split-off energies were typically 5% under the measured ones (in Carrier and Wei, arXiv:cond-mat/0403409), while its gaps are usually too narrow, and its spin splittings have had only one test against measurement (Sakano et al., arXiv:1205.3005)."}, "notes": ["The bands, and so the gap, were made self-consistent with spin–orbit coupling, with no atom moved.", "The crystal has an inversion, which with time reversal keeps every level twofold, so no band's spins are split.", "Coordinates of k are in the reciprocal axes of the conventional cell.", "The remaining notes are on the crystal's structure and ground state.", "Without spin–orbit coupling, the gap in r²SCAN+rVV10 of a halide of Tl or Pb is typically about 10% too narrow."], "values": {"r²SCAN_gap_without_the_coupling_eV": 3.22, "r²SCAN_gap_with_the_coupling_eV": 3.22, "valence_top_at": "zone-boundary point k = (0.5, 0, 0.5)", "conduction_bottom_at": "Γ", "valence_spin_splitting_meV": 0, "valence_spin_splitting_coefficient_α_eV_Å": 0, "conduction_spin_splitting_meV": 0, "conduction_spin_splitting_coefficient_α_eV_Å": 0}, "structure": {"cell": {"a": 5.194, "c": 26.919}, "sites": [["Cs", "4e", 0, 0, 0.1799], ["Tl", "2a", 0, 0, 0], ["Cd", "4e", 0, 0, 0.4032], ["Cl", "2b", 0, 0, 0.5], ["Cl", "4e", 0, 0, 0.3076], ["Cl", "8g", 0, 0.5, 0.0903]], "relaxed_in": "r²SCAN+rVV10", "starting_structure": "a calculated one from the Alexandria database"}, "ground_state": {"method": "r²SCAN+rVV10", "program": "dft", "energy_above_hull_meV_per_atom": 27, "magnetic_order": "none"}, "notes_on_the_results": {"notes": ["Without the coupling, neither edge is a threefold level that lies clear of the other bands, so no split-off energy is given."]}, "run_times": {"this_property": ["r²SCAN single point, 2 runs (12 atoms): 10 s (25 k-points) and 13 s (100 k-points) on 4 vCPUs (Intel Xeon).", "r²SCAN single point with band energies, 2 runs (12 atoms, 25 k-points): 16 s (bands at 32 k-points) and 16 s (bands at 26 k-points) on 4 vCPUs (Intel Xeon).", "r²SCAN+SOC single point with band energies (12 atoms, 25 k-points, with a search for the band edges over many further k-points): 33 s on 16 vCPUs (Intel Xeon).", "Together these used 12 vCPU-minutes."]}}